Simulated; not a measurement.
{"formula": "RuO(PO4)", "space_group": "C2/c", "property": "magnetic ground state among collinear orders", "method": {"name": "r²SCAN", "program": "dft", "known_error": "On insulators without a U in our tests, it told rightly whether a magnet has a net moment or is an antiferromagnet in 124 of 135, missed measured ordered moments by 0.4 μB on average, and gave an order to 9 of 22 that really have none. Its competing phases and elements may have used any of our builds. Put on one zero, their energies agreed within 0.13 meV per atom in nine of ten, but about one magnetic run in fifty ended in another state."}, "notes": ["The moments are spins alone, and a site's is that within a sphere whose radius is about 0.4 of its atom's shortest bond. That holds only a third to three quarters of a 4d or 5d ion's spin.", "A label such as O2 counts that element's sites, in the structure's order."], "caution": "Some of these results are doubtful; see the notes after them.", "structure": {"cell": {"a": 7.287, "b": 7.187, "c": 7.175, "beta": 119.74}, "sites": [["Ru", "4a", 0, 0, 0], ["P", "4e", 0, 0.3809, 0.25], ["O", "4e", 0, 0.9371, 0.25], ["O", "8f", -0.0084, 0.2623, 0.0668], ["O", "8f", 0.1903, 0.5114, 0.3423]], "relaxed_in": "r²SCAN", "starting_structure": "a calculated one from the Alexandria database"}, "values": {"magnetic_order": "antiferromagnetic", "kind_of_order_is_decided_in_this_method": true, "net_moment_μB_per_formula_unit": 0.0, "site_moments_μB": {"Ru": [1.2, -1.2], "O2": [0.06, -0.06], "O3": [0.04, -0.04]}, "list_of_orders": [{"order": "the ground state's order (spins opposed in all of the Ru–Ru pairs at 3.56 Å, none at 5.10 Å, all at 5.11 Å and all at 6.33 Å)", "energy_meV_per_magnetic_atom": -224}, {"order": "spins opposed in all of the Ru–Ru pairs at 3.56 Å, half at 5.10 Å, half at 5.11 Å and all at 6.33 Å", "energy_meV_per_magnetic_atom": -218}, {"order": "spins opposed in all of the Ru–Ru pairs at 3.56 Å, half at 5.10 Å, half at 5.11 Å and none at 6.33 Å", "energy_meV_per_magnetic_atom": -217}, {"order": "spins opposed in all of the Ru–Ru pairs at 3.56 Å, all at 5.10 Å, none at 5.11 Å and all at 6.33 Å", "energy_meV_per_magnetic_atom": -211}, {"order": "parallel spins (0.5 μB on Ru)", "energy_meV_per_magnetic_atom": 0}]}, "ground_state": {"method": "r²SCAN", "program": "dft", "energy_above_hull_meV_per_atom": 7}, "notes_on_the_results": {"notes": ["By their coarse meshes of k-points, the list's energies can be several meV off.", "The crystal lies 7 meV per atom above another structure of this formula, one from our own calculations in space group C2/c too but with its atoms arranged differently.", "Spins are opposed in all of the Ru–Ru pairs at 3.59 Å and in half at 5.11 Å. The spins form alternating (1 0 −1) layers, 3.1 Å apart. The pairs that O bridges at over 140° are Ru–O–Ru at 3.59 Å (152°), all opposed.", "This is the lowest state found from 15 collinear starts. The list's distances and energies, per Ru, are from rougher runs with fewer k-points, on the structure to which parallel spins first relaxed. With the two compared states relaxed and with the full k-points, this state lies 235 meV per Ru below parallel spins. The list leaves out further states, from −91 up. In the list, the state at 0 is a metal.", "Parallel spins gain 13.5 meV per Ru when they are relaxed from the opposed order's symmetrised structure, with the net moment held at 4 μB in the primitive cell, instead of the 2.1 that they had reached freely. That shifts atoms by up to 0.12 Å, and the gain includes any tilts or other moves that come with it. The comparison of the orders is with that state.", "Without a U, the gap in r²SCAN of a compound with moments on an open d shell can be several times too narrow.", "The ground state leaves out spin–orbit coupling, which is strong on Ru, and can change or remove the moments, and with them the order and any gap."]}}